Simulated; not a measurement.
{"formula": "LiGa2NbO6", "space_group": "C2/c", "property": "band gap", "method": {"name": "HSE06, without phonons or spin–orbit coupling, but for the values that name the coupling", "program": "dft"}, "notes": ["Coordinates of k are in the reciprocal axes of the conventional cell."], "values": {"band_gap_eV": 4.93, "gap_type": "direct", "valence_top_at": "zone-boundary point k = (1, 0, 0)", "conduction_bottom_at": "zone-boundary point k = (1, 0, 0)", "least_direct_gap_eV": 4.93, "band_gap_with_spin_orbit_eV": 4.93}, "structure": {"cell": {"a": 9.64, "b": 9.098, "c": 5.225, "beta": 99.73}, "sites": [["Li", "4e", 0, 0.0954, 0.25], ["Ga", "8f", 0.1871, 0.4115, 0.3097], ["Nb", "4e", 0, 0.755, 0.25], ["O", "8f", 0.1061, 0.2672, 0.0938], ["O", "8f", 0.1187, 0.0995, 0.6309], ["O", "8f", 0.1331, 0.4152, 0.633]], "relaxed_in": "r²SCAN", "starting_structure": "a calculated one from the Alexandria database"}, "ground_state": {"method": "r²SCAN", "program": "dft", "energy_above_hull_meV_per_atom": 48, "band_gap_eV": 3.8, "magnetic_order": "none"}, "notes_on_the_results": {"notes": ["Spin–orbit coupling doesn't change the gap in r²SCAN on this structure, and so is taken not to change HSE06's."], "on_the_method": {"known_error": "In our tests on 35 oxides of early transition metals to which it gave over 4 eV, HSE06's gap was always wider than the measured one, mostly an edge of absorption, by 1.0 eV on average."}}, "run_times": {"this_property": ["HSE06 single point with band energies (20 atoms, 24 k-points, bands at 4 k-points): 22 s on 16 vCPUs (Intel Xeon).", "r²SCAN+SOC single point with band energies (20 atoms, 48 k-points, with a search for the band edges over many further k-points): 10 s on 16 vCPUs (Intel Xeon).", "Together these used 8.5 vCPU-minutes.", "Of these, the runs added for a study of the band edges with spin–orbit coupling (methods run: r²SCAN+SOC) used 2.7 vCPU-minutes.", "A calculation may also rest on runs that weren't added for it."]}}